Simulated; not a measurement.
{"formula": "Zr2Co2In", "space_group": "Cmmm", "property": "orbital make-up of the electronic states", "method": {"name": "r²SCAN, with Löwdin's projections of the states", "program": "our DFT code", "known_error": "In our tests on 61 crystals, our DFT code and VASP agreed within 0.05 eV on a centre and 1 point on a share nine times in ten, but another choice of orbitals often changes a share by 10 to 60% of itself, and typically moves a centre by 0.1 eV, or by 0.3 for an early metal's d and 0.7 for a metal's p."}, "notes": ["Our DFT code projects the states on free atoms' orbitals, made orthogonal by Löwdin's method, and our own script averages over energy, so counts and shares are approximate.", "A shell's centre is the mean energy of the middle 80% of its filled states, over all its element's atoms, and its marks are the means around their 10% and 90% points. Its count includes its share of the bonds, so a formally empty shell has one too.", "Energies are from the Fermi level, and states are counted down to −12 eV, or −17 for Zr 4d, In 5s and In 5p. A shell may have gaps between its marks, so its centre is a mean and needn't be a level. Weight in a distant band can pull a mark far out, and the centre too.", "Densities of states are of both spins, and are converged to about 5%, except beside narrow peaks and in dips. Those at the Fermi level are averaged over about 0.1 eV, so beside a steep edge they take in its tail.", "The rest of the states lies in shells that aren't named, such as most elements' outer s, or in no orbital, as between the atoms. Most metals' empty p shells aren't projected on, so their neighbours' counts and shares take in part of that weight.", "These states are calculated without spin–orbit coupling, which would split In 5p.", "The remaining notes are on the crystal's structure and ground state.", "r²SCAN puts the magnetic metals Cr, Fe and Co too low in energy beside many of their compounds, so one that has been made can seem unstable, most of all where that element is among its competing phases.", "A non-collinear magnetic order, of which none was calculated, may be lower.", "r²SCAN can give a metal moments that are too large, or that the real one lacks, and can choose the wrong order."], "caution": "The crystal's structure or ground state is in some doubt; see the notes after the results.", "structure": {"cell": {"a": 3.892, "b": 13.665, "c": 3.332}, "sites": [["Zr", "4i", 0, 0.1412, 0], ["Co", "4j", 0, 0.3017, 0.5], ["In", "2c", 0.5, 0, 0.5]], "relaxed_in": "r²SCAN", "starting_structure": "a calculated one from the Alexandria database"}, "values": {"filled_shells": {"Zr 4d": {"electrons_per_atom": 3.1, "centre_eV": -2.24, "lower_mark_eV": -4.5, "upper_mark_eV": -0.4}, "Co 3d": {"electrons_per_atom": 7.8, "centre_eV": -2.29, "lower_mark_eV": -3.7, "upper_mark_eV": -0.9}, "In 5s": {"electrons_per_atom": 1.2, "centre_eV": -6.02, "lower_mark_eV": -7.8, "upper_mark_eV": -2.8}, "In 5p": {"electrons_per_atom": 2.4, "centre_eV": -2.5, "lower_mark_eV": -5.7, "upper_mark_eV": -0.6}}, "states_at_the_fermi_level_per_eV_per_atom": 0.51, "mean_states_per_eV_per_atom_in_ranges_from_the_fermi_level": {"−1.5 to 0 eV": 1.01, "−0.3 to 0 eV": 0.56, "0 to 0.3 eV": 0.65, "0 to 1.5 eV": 0.75}, "shares_at_the_fermi_level_percent": {"Zr 4d": 51, "Co 3d": 26, "In 5p": 10, "In 5s": 1, "the rest": 12}, "states_at_the_fermi_level_per_eV_per_atom_of_its_element": {"Zr 4d": 0.65, "Co 3d": 0.33, "In 5s": 0.032, "In 5p": 0.26}}, "ground_state": {"method": "r²SCAN", "program": "our DFT code", "energy_above_hull_meV_per_atom": 27, "magnetic_order": "antiferromagnetic"}, "notes_on_the_results": {"notes": ["Within 1.5 eV of the Fermi level the density of states, per eV and atom and averaged over about 0.1 eV, is highest (1.60) at −1.45 eV. Within 1.5 eV of the Fermi level it is lowest (0.51) at −0.05 eV.", "The remaining notes are on the crystal's structure and ground state.", "Another structure of this formula, one from the Materials Project in space group P4/mbm, lies 26 meV per atom below the crystal.", "In its magnetic order, a distortion strains the crystal by up to 0.5% and shifts atoms by up to 0.03 Å, which is averaged out in the structure that is given."]}, "run_times": {"this_property": ["Our DFT code, r²SCAN single point with density of states (10 atoms, 275 k-points, 1,800-point k-mesh for the density of states, spin-polarised): 77 s on 16 vCPUs (AMD EPYC)."]}}